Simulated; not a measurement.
{"formula": "SrGeO3", "space_group": "P-1", "property": "point defect", "of": {"defect": "Co on Ge's site", "site": ["Ge", "2i", 0.4972, 0.5068, 0.7487]}, "method": {"name": "r²SCAN supercell at one k-point, searched from several starting structures in PBEsol, corrected for its size, and set against HSE06's band edges", "program": "VASP 6.6.1, with our DFT code for the band edges and the permittivity, and pydefect 0.10.1 for the correction", "known_error": "Twenty-nine levels of Ti to Cu, nearly all in tetrahedral semiconductors, were 0.2 eV from measured ones on average, but both in gaps of over 3.5 eV were 0.8 too high; formation energies were 0.5 eV off for Schottky and Frenkel pairs, nearly all in halides, and a like calculation of neutral oxygen vacancies was 0.8 eV off."}, "notes": ["Only the nearest neighbours are listed, so longer bonds may be left out.", "The remaining notes are on the crystal's structure and ground state.", "The gap in r²SCAN is typically 20 to 30% too narrow, by our tests."], "caution": "Some of these results are doubtful; see the notes after them.", "structure": {"cell": {"a": 8.664, "b": 9.956, "c": 11.178, "alpha": 73.93, "beta": 89.95, "gamma": 77.87}, "sites": [["Sr", "2i", 0.0681, 0.1484, 0.1562], ["Sr", "2i", 0.1011, 0.1488, 0.5155], ["Sr", "2i", 0.2483, 0.4979, 0.0105], ["Sr", "2i", 0.2486, 0.5023, 0.5087], ["Sr", "2i", 0.4153, 0.8501, 0.3371], ["Sr", "2i", 0.4237, 0.8425, 0.9858], ["Ge", "2i", 0.0032, 0.4952, 0.7507], ["Ge", "2i", 0.1056, 0.7909, 0.2165], ["Ge", "2i", 0.2406, 0.2034, 0.861], ["Ge", "2i", 0.2546, 0.7949, 0.7108], ["Ge", "2i", 0.4, 0.2037, 0.359], ["Ge", "2i", 0.4972, 0.5068, 0.7487], ["O", "2i", 0.0037, 0.5866, 0.86], ["O", "2i", 0.0426, 0.4141, 0.4035], ["O", "2i", 0.0774, 0.8963, 0.635], ["O", "2i", 0.0903, 0.1094, 0.8434], ["O", "2i", 0.1234, 0.6265, 0.178], ["O", "2i", 0.1308, 0.7631, 0.3757], ["O", "2i", 0.1849, 0.3684, 0.7403], ["O", "2i", 0.2308, 0.8965, 0.1409], ["O", "2i", 0.2436, 0.76, 0.8708], ["O", "2i", 0.2507, 0.2393, 0.0035], ["O", "2i", 0.2732, 0.1024, 0.3294], ["O", "2i", 0.3148, 0.6288, 0.6745], ["O", "2i", 0.3675, 0.2398, 0.5009], ["O", "2i", 0.3836, 0.3672, 0.2382], ["O", "2i", 0.4015, 0.8937, 0.6467], ["O", "2i", 0.42, 0.0971, 0.8444], ["O", "2i", 0.4539, 0.5865, 0.3588], ["O", "2i", 0.4949, 0.4154, 0.903]], "relaxed_in": "r²SCAN", "starting_structure": "a measured one from the Crystallography Open Database"}, "values": {"stable_charges": null, "transition_levels": null, "formation_energy_with_fermi_level_at_valence_band_top_eV": null, "formation_energy_with_fermi_level_in_mid_gap_eV": null}, "ground_state": {"method": "r²SCAN", "program": "our DFT code", "energy_above_hull_meV_per_atom": 0, "magnetic_order": "none"}, "notes_on_the_results": {"notes": ["Charges from +1 to −3 were calculated, in a supercell of 120 atoms whose images lie 11.7 Å apart. There, at one mean-value k-point, away from Γ, VASP relaxed 29 defect structures with PBEsol, and then, with r²SCAN, the best at each charge that the defect held. A relaxation stops, often at its first step in the second functional, once it is predicted to gain under 4 meV more in the first or 8 meV in the second, and that gain is counted. One that runs out of steps may have up to 50 meV left. The size correction (after Kumagai and Oba) uses a static permittivity of 8.2 to 10.4 by axis. Of three sites it is on the one that is lowest at a charge of −1, by 0.10 and 0.17 eV in PBEsol. Its other charges were started only there, and on another site its levels may differ. Of the six sites that Ge has, only three were calculated.", "The band edges are HSE06's, by our DFT code, 5.2 eV apart. Aligned by the mean electrostatic potential, HSE06's valence-band top lies 0.80 eV below r²SCAN's, and its conduction-band bottom 0.31 eV above r²SCAN's, whose gap is 4.14 eV with the supercell's settings. Unless it is said below, a deep level stays put while those edges move, so its depth changes by that edge's shift.", "The defect's levels aren't settled, since at a charge of −3 a run didn't finish or didn't settle.", "The study goes on without counting those runs of the defect, so none of the numbers below is settled. That leaves no calculated state at a charge of −3, though one there may be stable. It may lie far lower, so any formation energy below may be far too high, and any charge beyond those that were calculated is a guess. As the Fermi level rises through the gap, the defect's charge goes from +1 to 0, then −1, then −2. (+1/0) lies 1.26 eV above the valence-band top and 3.99 eV below the conduction-band bottom. (0/−1) lies 2.70 eV above the valence-band top and 2.55 eV below the conduction-band bottom. (−1/−2) lies 4.82 eV above the valence-band top and 0.43 eV below the conduction-band bottom.", "At a charge of −1, with four unpaired electrons and 77% of the atoms' spin on one Co, it has 4 O at 1.76 to 1.99 Å, where Ge had 4 O at 1.71 to 1.82 Å. At a charge of −2, with three unpaired electrons and 89% of the atoms' spin on one Co, it has 4 O at 1.89 to 2.06 Å, where Ge had 4 O at 1.71 to 1.82 Å. At a charge of 0, with five unpaired electrons and 66% of the atoms' spin on one Co, it has 4 O at 1.73 to 1.87 Å, where Ge had 4 O at 1.71 to 1.82 Å. At a charge of +1, with four unpaired electrons and 63% of the atoms' spin on one Co, it has 4 O at 1.67 to 1.81 Å, where Ge had 4 O at 1.71 to 1.82 Å.", "Formation energy, not settled: 0.90 eV with the Fermi level in mid-gap (−0.36 eV at the valence-band top and −2.07 eV at the conduction-band bottom), under the conditions of growth that favour the defect most, with chemical potentials, counted from the elements at 0 K, of −1.75 eV for Co and −3.79 eV for Ge, in equilibrium with O₂ gas at 1000 K and 1 bar, solid Sr₂GeO₄ from the Materials Project and solid SrCo₃O₆ (structure by analogy). Where the energy is below zero, the defect would form until it had moved the Fermi level.", "At a charge of −1 the defect can capture a hole from the valence-band top, which frees 2.70 eV. Its luminescence isn't settled, since its levels aren't, so these numbers are only for information. The atoms then move, by 2.4 amu^½ Å in mass-weighted distance, and give 0.94 eV to phonons, so the emission peaks at 1.76 eV. Of that relaxation, 0.36 eV is the correction for the cell's size, mostly for the ions' polarisation beyond it. The motion and its forces are only those within the cell. By the forces that set off that motion, the phonons' mean energy is 59 meV, and so the Huang–Rhys factor is 16. That makes the band 0.56 eV wide at half its height in the cold, and 0.62 eV at 300 K. The two states' parabolas cross 0.82 eV up, which is the classical barrier to capture without light. Any error in HSE06's gap passes into these energies.", "Where Co has a partly filled d or f shell, its levels are less sure, since r²SCAN misplaces such a shell. The spin isn't settled, since with three unpaired electrons the charge of 0 lies only about 0.14 eV higher than with five."]}, "run_times": {"this_property": ["Our DFT code, r²SCAN single point (60 atoms, 12 k-points): 23 s on 4 vCPUs (Intel Xeon 6975P-C).", "Our DFT code, HSE06 single point with band energies (60 atoms, 8 k-points, bands at 1 k-point): 7.6 min on 32 vCPUs (Intel Xeon).", "Our DFT code, r²SCAN single point with band energies (60 atoms, 24 k-points, bands at 4 k-points): 90 s on 4 vCPUs (Intel Xeon 6975P-C).", "Our DFT code, r²SCAN DFPT Γ-point phonons, permittivity and Born charges with their ground state (60 atoms, 12 k-points, further k-points of its own for the field's response): 6.8 min on 16 vCPUs (AMD EPYC).", "pydefect, finite-size charge corrections, 29 runs: 2 to 4 s each on 4 vCPUs, summing to 76 s.", "Its runs, timed or not, include those on the perfect crystal, and any on an element, but not those behind its hull of competing phases."]}}